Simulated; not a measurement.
{"formula": "La2SiO4(CO3)", "space_group": "P-1", "property": "large polarons", "method": {"name": "r²SCAN, by Fröhlich's model and Feynman's solution of it, from the band masses, the Born charges and the vibrations at Γ", "program": "dft", "known_error": "In our tests on six simple semiconductors and halides, the electrons' coupling lay within 20% of the value that follows from measurements in five (listed by Devreese, arXiv:cond-mat/0004497) and was half of it in CuCl (whose measured phonon we took from memory), and holes, edges of d or f bands and compounds of Pb, Bi or Po weren't tested."}, "notes": ["Masses are in electron masses, at the polar phonons' energy from each band edge, and α is the Fröhlich coupling. The model leaves out short-range forces, which can trap a carrier whatever its α.", "Here k is in the reciprocal vectors of the cell that is given.", "The remaining notes are on the crystal's structure and ground state.", "The gap in r²SCAN is typically 20 to 30% too narrow, by our tests."], "caution": "Some of these results are doubtful; see the notes after them.", "values": {"electron_frohlich_coupling": 12.0, "electron_polaron_binding_meV": null, "electron_polaron_mass_m_e": null, "hole_frohlich_coupling": 5.94, "hole_polaron_binding_meV": null, "hole_polaron_mass_m_e": null, "mean_longitudinal_polar_phonon_meV": 56}, "structure": {"cell": {"a": 6.751, "b": 6.759, "c": 7.028, "alpha": 94.42, "beta": 117.38, "gamma": 90.76}, "sites": [["La", "2i", 0.2177, 0.361, 0.2888], ["La", "2i", 0.2496, 0.0956, 0.7886], ["Si", "2i", 0.2471, 0.8502, 0.2711], ["C", "2i", 0.3155, 0.5969, 0.7666], ["O", "2i", 0.0141, 0.723, 0.1013], ["O", "2i", 0.1628, 0.0181, 0.3987], ["O", "2i", 0.1735, 0.7255, 0.7531], ["O", "2i", 0.2407, 0.4244, 0.6617], ["O", "2i", 0.3647, 0.9706, 0.1539], ["O", "2i", 0.4036, 0.6916, 0.4278], ["O", "2i", 0.475, 0.3613, 0.1201]], "relaxed_in": "r²SCAN", "starting_structure": "a guess, made by putting other elements into another crystal's structure, and relaxing or resizing it with learned potentials"}, "ground_state": {"method": "r²SCAN", "program": "dft", "energy_above_hull_meV_per_atom": 0, "magnetic_order": "none"}, "notes_on_the_results": {"notes": ["ε∞ is 3.46 and ε₀ is 13.3, and 1/ε∞ − 1/ε₀, as a mean over directions, is 0.214. The longitudinal polar modes that screen most lie between 34 and 122 meV. One mean stands for them only roughly.", "Electrons, at the zone-boundary point k = (0, 0.5, 0): the conductivity mass is 10, and α uses ⟨√m⟩² = 12. Summed over the polar modes, α is 11.97, and with a mean phonon of 56 meV the length √(ħ/2mω) is 2.4 Å. The polaron is bound by 1010 meV, and its mass is 4300. By direction and band, the masses run from about 6.3 to 21 or more, so one mass stands for them only roughly. The polaron's binding and mass count as no value, since so strongly coupled a carrier may well trap itself and hop, which a large polaron's model doesn't describe.", "Holes, at Γ: the conductivity mass is 2.4, and α uses ⟨√m⟩² = 2.8. Summed over the polar modes, α is 5.94, and with a mean phonon of 55 meV the length √(ħ/2mω) is 4.9 Å. The polaron is bound by 368 meV, and its mass is 31. With the band's anisotropy, the coupling is taken to add to the polaron's mass as α = 6.86 would in a round band. By direction and band, the masses run from about 1.2 to 5.3 or more, so one mass stands for them only roughly. The polaron's binding and mass count as no value, since so strongly coupled a carrier may well trap itself and hop, which a large polaron's model doesn't describe."]}, "run_times": {"this_property": ["r²SCAN DFPT Γ-point phonons, permittivity and Born charges with their ground state (22 atoms, 48 k-points, further k-points of its own for the field's response): 55 s on 16 vCPUs (AMD EPYC).", "r²SCAN single point with band energies, 2 runs (22 atoms, 48 k-points, bands at 189 k-points): 16 to 18 s each on 16 vCPUs (AMD EPYC).", "Together these used 24 vCPU-minutes."]}}